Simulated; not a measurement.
{"formula": "SrTi4O8", "space_group": "P-1", "property": "electric field gradients and quadrupole couplings", "method": {"name": "r²SCAN+U (U = 1.4 eV on Ti)", "program": "dft", "known_error": "In our tests on 74 crystals, none a known magnet or with a U, 83 quadrupole couplings lay typically 10% from the measured ones, but small ones can be far off, and in four salts with nearly degenerate d orbitals Fe's Mössbauer splittings were mostly 1.6 to 3 times too large."}, "notes": ["The gradients are for atoms at rest. Vzz is the tensor's principal value of largest size. A coupling is the size of eQVzz/h, for the isotope's tabulated quadrupole moment Q (Stone, IAEA, INDC(NDS)-0833, 2021). A site's number counts its element's sites in the structure's order.", "The gradients are those of the magnetic state, whose order, uneven filling of the orbitals or slight distortion can give a site a gradient or an asymmetry that the structure's symmetry forbids. Where it makes a site's atoms differ, the largest is given. An NQR line leaves out the hyperfine field of that order, which would split it.", "The remaining notes are on the crystal's structure and ground state.", "r²SCAN+U can choose the wrong magnetic order, or give one to a crystal that really has none.", "A U can give moments to a compound with one d electron that really has none, as it does the metal SrVO₃, and VO₂, whose ions really pair.", "With a U, an order of the d orbitals can distort a crystal far more than it really does."], "caution": "Some of these results are doubtful; see the notes after them.", "values": {"sites": {"Sr": {"Vzz_1e21_V_per_m2": -12.7, "asymmetry": 0.04, "isotope": "87Sr", "quadrupole_coupling_size_MHz": 93.3, "highest_NQR_line_MHz": 15.5}, "Ti1": {"Vzz_1e21_V_per_m2": 6.48, "asymmetry": 0.33, "isotope": "49Ti", "quadrupole_coupling_size_MHz": 38.7, "highest_NQR_line_MHz": 8.2}, "Ti2": {"Vzz_1e21_V_per_m2": -3.11, "asymmetry": 0.97, "isotope": "49Ti", "quadrupole_coupling_size_MHz": 18.6, "highest_NQR_line_MHz": 3.57}, "O1": {"Vzz_1e21_V_per_m2": 1.62, "asymmetry": 0.43, "isotope": "17O", "quadrupole_coupling_size_MHz": 1.0, "highest_NQR_line_MHz": 0.291}, "O2": {"Vzz_1e21_V_per_m2": 0.97, "asymmetry": 0.35, "isotope": "17O", "quadrupole_coupling_size_MHz": 0.601, "highest_NQR_line_MHz": 0.176}, "O3": {"Vzz_1e21_V_per_m2": 1.26, "asymmetry": 0.71, "isotope": "17O", "quadrupole_coupling_size_MHz": 0.783, "highest_NQR_line_MHz": 0.217}, "O4": {"Vzz_1e21_V_per_m2": 0.57, "asymmetry": 0.7, "isotope": "17O", "quadrupole_coupling_size_MHz": 0.356, "highest_NQR_line_MHz": 0.099}}}, "structure": {"cell": {"a": 6.006, "b": 6.022, "c": 6.625, "alpha": 63.21, "beta": 78.73, "gamma": 60.62}, "sites": [["Sr", "1a", 0, 0, 0], ["Ti", "2i", 0.0101, 0.7191, 0.553], ["Ti", "2i", 0.4984, 0.2485, 0.5053], ["O", "2i", 0.155, 0.3245, 0.6807], ["O", "2i", 0.1575, 0.8432, 0.6777], ["O", "2i", 0.3058, 0.6842, 0.342], ["O", "2i", 0.319, 0.1868, 0.328]], "relaxed_in": "r²SCAN+U (U = 1.4 eV on Ti)", "starting_structure": "a calculated one from the Alexandria database"}, "ground_state": {"method": "r²SCAN+U", "program": "dft", "energy_above_hull_meV_per_atom": 78, "magnetic_order": "antiferromagnetic"}, "notes_on_the_results": {"notes": ["Where the asymmetry is near 1, Vzz's sign and axis say little.", "The remaining notes are on the crystal's structure and ground state.", "The crystal's relaxation began in space group C2/m with 13 atoms in the primitive cell, and didn't keep that symmetry.", "Against the structure on which the magnetic orders were first compared, the lowest one's relaxation shifts atoms by up to 0.07 Å.", "The electrons with a U may settle in several states, and this is the lowest that a search found in this cell."]}, "run_times": {"this_property": ["r²SCAN+U single point with electric field gradients (26 atoms, 128 k-points, spin-polarised): 2.0 min on 16 vCPUs (AMD EPYC)."]}}